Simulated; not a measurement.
{"formula": "Ba2AgSi3", "space_group": "Fddd", "property": "point defect", "of": {"defect": "Si vacancy", "site": ["Si", "32h", 0.114, 0.2953, 0.878]}, "method": {"name": "r²SCAN supercell at one k-point, searched from several starting structures in PBEsol, corrected for its size, and set against HSE06's band edges", "program": "VASP 6.6.1, with our DFT code for the band edges and the permittivity, and pydefect 0.10.1 for the correction", "known_error": "This sort of defect wasn't checked systematically, but donors' levels deeper than 0.1 eV were 0.4 eV from measured ones on average, and anion vacancies' 0.6 eV; formation energies were 0.5 eV off for Schottky and Frenkel pairs, nearly all in halides, and a like calculation of neutral oxygen vacancies was 0.8 eV off; those tests had no host whose gap r²SCAN closes."}, "notes": ["Aligned by the mean electrostatic potential, HSE06's valence-band top lies 0.11 eV below r²SCAN's, and its conduction-band bottom 0.01 eV below r²SCAN's, whose gap is 0.07 eV with the supercell's settings. Unless it is said below, a deep level stays put while those edges move, so its depth changes by that edge's shift.", "The remaining notes are on the crystal's structure and ground state.", "In an intermetallic compound, boride, carbide or silicide of a transition metal, the gap in r²SCAN can be too wide as well as too narrow."], "caution": "Some of these results are doubtful; see the notes after them.", "values": {"host_band_gap_eV": 0.17, "stable_charges": [1, 0], "further_charges_may_be_stable": true, "transition_levels": [{"charges": "+1/0", "above_valence_band_eV": 0.13, "below_conduction_band_eV": 0.04}], "formation_energy_with_fermi_level_at_valence_band_top_eV": {"+1": 1.41, "0": 1.54}, "formation_energy_with_fermi_level_in_mid_gap_eV": 1.49, "growth_for_these_energies": {"favours_the_defect": "most", "chemical_potentials_from_elements_at_0_K_eV": {"Si": -0.72}, "in_equilibrium_with": ["solid BaAg₂ from the Materials Project", "solid BaSi from the Materials Project"]}, "opposite_growth": {"chemical_potentials_from_elements_at_0_K_eV": {"Si": 0.0}, "in_equilibrium_with": ["elemental Si"], "adds_to_formation_energy_eV": 0.72}, "unpaired_electrons": {"+1": 1, "0": 0}}, "structure": {"origin_choice": 2, "cell": {"a": 8.615, "b": 14.934, "c": 19.893}, "sites": [["Ba", "16g", 0.125, 0.125, 0.0006], ["Ba", "16g", 0.125, 0.125, 0.5004], ["Ag", "16f", 0.125, 0.292, 0.125], ["Si", "16f", 0.125, 0.4653, 0.125], ["Si", "32h", 0.114, 0.2953, 0.878]], "relaxed_in": "r²SCAN", "starting_structure": "a measured one from the Crystallography Open Database"}, "ground_state": {"method": "r²SCAN", "program": "our DFT code", "energy_above_hull_meV_per_atom": 0, "magnetic_order": "none"}, "notes_on_the_results": {"notes": ["Charges from +2 to −2 were calculated, in a supercell of 72 atoms whose images lie 12.4 Å apart. There, at one mean-value k-point, away from Γ, VASP relaxed 14 defect structures with PBEsol, and then, with r²SCAN, the best at each charge that the defect held. A relaxation stops, often at its first step in the second functional, once it is predicted to gain under 4 meV more in the first or 8 meV in the second, and that gain is counted. One that runs out of steps may have up to 50 meV left. The size correction (after Kumagai and Oba) uses a static permittivity of 27 to 41 by axis, from our DFT code's perturbation theory with r²SCAN. That functional gives this crystal a direct gap of only 0.11 eV, so the permittivity is a rough one, from a coarse k-mesh that avoids the points of high symmetry. Of two sites it is on the one that is lowest at a charge of 0, by 0.02 eV in PBEsol. Its other charges were started only there, and on another site its levels may differ.", "At a charge of 0, its 2 nearest Si (at first 2.38 Å away) move about 0.1 Å outwards, and its nearest Ag (at first 2.60 Å away) moves about 0.35 Å outwards. At a charge of +1, with one unpaired electron and 41% of the atoms' spin on two Si, its 2 nearest Si (at first 2.38 Å away) move about 0.1 Å outwards, and its nearest Ag (at first 2.60 Å away) moves about 0.4 Å outwards.", "A separate search, for the crystal's doping limits, found this defect lower, with a formation energy at the valence-band top of 1.22 eV at a charge of +2 and 1.25 eV at +1, though perhaps on another site. So a stable charge or a level may be missing or wrong here.", "The remaining notes are on the crystal's structure and ground state.", "Learned potentials relaxed some other structures of this formula and put them higher, and DFT didn't calculate them, so one may still be lower."]}, "run_times": {"this_property": ["Our DFT code, r²SCAN single point (24 atoms, 3×3×3 k-mesh): 19 s on 4 vCPUs (AMD EPYC).", "Our DFT code, HSE06 single point with band energies, 3 runs (24 atoms, 45 k-points): from 5.8 min (bands at 2 k-points) to 7.0 min (bands at 4 k-points) on 32 vCPUs (AMD EPYC), summing to 19 min.", "Our DFT code, r²SCAN single point with band energies (24 atoms, 45 k-points, bands at 4 k-points): 13 s on 16 vCPUs (AMD EPYC).", "Our DFT code, r²SCAN DFPT permittivity and Born charges with their ground state (24 atoms, 3×3×3 k-mesh): 11 min on 16 vCPUs (AMD EPYC).", "Our DFT code, r²SCAN DFPT Γ-point phonons with their ground state (24 atoms, 3×3×3 k-mesh): 77 min on 16 vCPUs (AMD EPYC).", "pydefect, finite-size charge corrections, 11 runs: 2 to 4 s each on 4 vCPUs (Intel Xeon), summing to 26 s.", "Its runs, timed or not, include those on the perfect crystal, and any on an element, but not those behind its hull of competing phases."]}}